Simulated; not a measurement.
{"material": "amorphous Ge₃₉Te₆₁", "nominal_atomic_percent": {"Ge": 39.0, "Te": 61.0}, "how_its_cells_were_made": "A learned potential (a NEP) cooled 6 melts of about 100 atoms (starting temperature 1200 K) at 0.7 to 2.1 K/ps, under 0.3 GPa, and another, PET-MAD, annealed them. VASP, in r²SCAN+rVV10 without spin, then relaxed each glass's atoms and volume at 0 K. The melts were cooled under a load, which was chosen to bring six trial glasses near their measured densities. So fast a quench leaves more disorder than a real glass has, and the composition may really crystallise or unmix.", "cell": "Number 6 of 6. One cell's values scatter about the glass's.", "atoms_in_the_cell": {"Ge": 39, "Te": 61}, "structure": {"method": "A learned potential's quench, last relaxed in r²SCAN+rVV10 by our DFT code.", "cubic_cell_side_angstrom": 14.617, "positions_angstrom": {"Ge": [[2.83, 14.61, 10.77], [3.93, 4.38, 13.97], [6.18, 3.14, 3.47], [7.54, 4.74, 8.37], [8.13, 4.97, 0.53], [6.87, 7.21, 1.12], [6.09, 0.34, 9.53], [11.05, 9.79, 0.29], [6.09, 12.28, 5.17], [8.53, 10.7, 3.07], [0.02, 3.78, 6.14], [4.2, 3.72, 6.59], [2.03, 12.76, 12.43], [1.45, 10.7, 13.9], [0.15, 1.8, 12.98], [10.61, 13.01, 5.31], [6.38, 8.82, 5.66], [13.89, 8.19, 7.37], [5.74, 14.23, 13.23], [8.93, 13.46, 0.95], [9.22, 5.03, 4.52], [14.6, 3.12, 2.23], [11.78, 6.27, 13.53], [11.16, 3.58, 11.1], [9.03, 11.86, 8.3], [2.9, 10.08, 6.06], [2.03, 8.45, 10.06], [12.8, 6.37, 3.06], [4.15, 8.34, 12.81], [13.41, 0.81, 9.72], [10.06, 1.23, 8.15], [13.25, 13.25, 14.1], [5.17, 14.43, 2.4], [9.28, 8.25, 8.38], [13.76, 1.44, 5.23], [9.11, 14.0, 11.56], [6.3, 5.84, 11.34], [11.38, 7.89, 4.41], [13.19, 10.63, 11.23]], "Te": [[14.44, 11.38, 1.18], [0.09, 14.26, 6.96], [1.65, 4.41, 3.95], [12.27, 3.86, 3.21], [2.03, 11.44, 4.02], [13.39, 7.3, 0.71], [8.45, 10.96, 0.3], [11.19, 13.3, 9.33], [4.43, 6.15, 1.33], [6.57, 3.91, 13.25], [1.54, 0.06, 14.31], [8.14, 0.66, 13.86], [11.36, 11.66, 12.83], [5.17, 10.7, 7.28], [0.1, 12.67, 10.63], [5.36, 3.47, 9.08], [9.43, 8.11, 2.72], [10.2, 8.16, 12.87], [4.74, 12.65, 0.54], [6.75, 8.02, 13.08], [13.23, 9.71, 4.77], [6.51, 5.6, 4.38], [6.74, 7.23, 8.1], [10.49, 4.1, 14.21], [8.53, 2.95, 2.3], [7.73, 14.07, 3.24], [6.67, 12.71, 11.24], [0.71, 5.92, 8.36], [2.02, 2.26, 7.2], [5.8, 10.28, 3.26], [13.15, 5.44, 11.48], [12.29, 1.11, 12.33], [3.18, 6.08, 11.82], [11.15, 1.0, 5.24], [12.21, 3.02, 8.59], [3.37, 6.64, 7.97], [7.7, 13.93, 7.39], [0.07, 0.59, 2.85], [3.68, 7.65, 5.35], [8.66, 3.25, 6.56], [3.09, 9.04, 0.47], [9.09, 10.12, 6.26], [1.12, 10.12, 7.99], [3.92, 10.18, 10.97], [4.49, 1.61, 12.0], [0.18, 8.94, 12.37], [0.1, 4.04, 14.36], [11.38, 14.25, 1.38], [11.97, 11.91, 3.22], [9.08, 5.57, 10.35], [3.73, 13.76, 8.53], [8.64, 1.81, 10.5], [3.75, 13.8, 4.63], [5.69, 1.53, 5.53], [8.32, 10.27, 10.18], [12.67, 12.32, 7.01], [12.2, 9.25, 9.25], [4.39, 2.28, 1.7], [1.12, 2.17, 10.54], [0.53, 7.02, 4.04], [10.79, 6.49, 6.51]]}}, "density": {"method": "The volume that VASP's r²SCAN+rVV10 gave after the learned potential's quench.", "known_error": "It was about 4% under the measured density in 32 chalcogenide glasses and films.", "g_per_cm3": 5.64}, "thermal_conductivity": {"method": "Calculated by the harmonic theory of Allen and Feldman, in r²SCAN+rVV10 without spin, by our plane-wave PAW DFT code. That relaxed the cell's atoms again at its volume, to 0.003 eV/Å, and found its force constants by perturbation theory, at 300 eV and Γ. They were interpolated to 4×4×4 wavevectors. The long-ranged forces of the Born charges are left out in this cell, where the filled and empty levels at that k-point, which may be a defect's, lie within 0.5 eV, and the levels there are smeared by 0.05 eV. A mode's diffusivity sums its couplings to the others by the heat flux, and we gave that sum's delta function a Gaussian's standard deviation of 0.3 meV, which is four spacings of the lower half of the modes. The modes have Bose–Einstein statistics, and the structure is frozen at every temperature. Anharmonicity, the long free paths of sound waves, any electrons' heat and a film's interfaces are left out.", "known_error": "It usually reads low, and it failed its check on changes. For about 35 chalcogenide glasses and films at room temperature, it gave a median of about 0.75 of the measured value, and 0.6 to 1.15 for eight in ten. Most bulk selenides read about 0.7, as did Ge₂Sb₂Te₅, the best-measured film, while one laboratory's films and two Te-rich glasses mostly read high. It followed the changes among bulk Ge–Ga–Se glasses, but among like tellurides it did worse than assuming none. Other temperatures are unchecked, and many such glasses soften or crystallise below 600 K.", "at_300_k_w_per_m_k": 0.168, "along_x_y_and_z_at_300_k_w_per_m_k": [0.157, 0.173, 0.174], "by_temperature_w_per_m_k": {"100 K": 0.157, "150 K": 0.164, "200 K": 0.166, "250 K": 0.167, "300 K": 0.168, "400 K": 0.169, "500 K": 0.169, "600 K": 0.169}}, "notes_on_the_results": {"remarks": ["4 of the 6 melts showed Bragg peaks at first, and ended amorphous only when cooled again, faster."]}, "run_times": ["r²SCAN+rVV10 relaxation, perturbation theory and Allen–Feldman sums in our DFT code (100 atoms): 1,037 s on 16 vCPUs (AMD EPYC)."]}